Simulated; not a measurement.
{"formula": "KMg3Pd(AsO4)3", "space_group": "C2/c", "property": "relaxed structure and formation energy", "method": {"name": "r²SCAN", "program": "dft", "known_error": "On oxides and halides in our tests, it missed measured formation enthalpies by 0.07 eV per atom and volumes by 1% on average. Its competing phases and elements may have used any of our builds. Put on one zero, their energies agreed within 0.13 meV per atom in nine of ten, but about one magnetic run in fifty ended in another state."}, "notes": ["A learned potential took the relaxation's first steps, and DFT finished it. No distortion of lower symmetry was looked for, except any that an order of spins or orbitals brings, so the crystal may be unstable against one.", "The hull is built from a list of measured and predicted phases of these elements, in the same method. Most of those were relaxed by a learned potential and then loosely by DFT, which in a few left the potential's cell as it was.", "In our tests the cohesive energies of 22 transition metals missed by 0.4 eV per atom on average, and a compound carries its elements' errors in proportion.", "A label such as Mg1 counts that element's sites, in the structure's order.", "Our list of phases has no other structure of this formula, so none was compared.", "In our tests on compounds of Rh, Ir, Pd, Pt or Au with oxygen or a halogen, the gap in r²SCAN was typically 30 to 50% narrower than HSE06's, which may itself be too wide."], "values": {"formation_energy_eV_per_atom": -1.955, "energy_above_hull_meV_per_atom": 0, "cohesive_energy_eV_per_atom": 4.59, "band_gap_eV": 1.54, "gap_is_direct": false, "least_direct_gap_eV": 1.57, "density_g_per_cm3": 4.32, "volume_Å3_per_atom": 12.22, "magnetic_order": "none", "dimensions_of_bonding": 3, "is_polar": false, "nearest_neighbours_Å": {"As–O": 1.67, "Pd–O": 2.02, "Mg–O": 2.03, "K–O": 2.66}, "neighbours": {"K": "8 O at 2.66 to 2.96 Å [2 more O at 3.37 Å]", "Mg1": "6 O (2 at 2.08 and 4 at 2.14 Å)", "Mg2": "6 O at 2.03 to 2.15 Å [MgO₆ octahedron, angles 77 to 112°]", "Pd": "4 O (2 at 2.02 and 2 at 2.03 Å) [PdO₄ square, angles 76 to 104°]", "As1 and As2": "4 O at 1.67 to 1.72 Å [AsO₄ tetrahedron, angles 92 to 113°]", "O1 and O4": "1 As at 1.69 to 1.70 Å, 2 Mg at 2.08 to 2.15 Å and 1 K at 2.90 to 2.96 Å", "O2 and O3": "1 As at 1.71 to 1.72 Å, 1 Pd at 2.02 to 2.03 Å and 1 Mg at 2.03 to 2.08 Å", "O5": "1 As at 1.67 Å, 1 Mg at 2.03 Å and 2 K at 2.66 and 2.70 Å", "O6": "1 As at 1.69 Å and 2 Mg at 2.10 and 2.12 Å"}, "shortest_distances_of_other_pairs_Å": {"Mg–Mg": 3.2, "Mg–Pd": 3.23, "Pd–Pd": 3.37, "K–K": 3.38, "K–Mg": 3.44}, "lowest_mixture_of_other_formulas": [{"formula": "Mg2As2O7", "space_group": "C2/m", "share_of_atoms": 0.55, "formation_energy_eV_per_atom": -2.047, "structure_is_from": "the Materials Project"}, {"formula": "KMgAsO4", "space_group": "R-3", "share_of_atoms": 0.35, "formation_energy_eV_per_atom": -2.156, "structure_is_from": "OQMD"}, {"formula": "PdO", "space_group": "P4_2/mmc", "share_of_atoms": 0.1, "formation_energy_eV_per_atom": -0.586, "structure_is_from": "the Materials Project"}], "energy_above_that_mixture_meV_per_atom": -16}, "structure": {"cell": {"a": 12.184, "b": 12.919, "c": 6.73, "beta": 112.71}, "sites": [["K", "4e", 0, 0.0121, 0.25], ["Mg", "4e", 0, 0.7457, 0.25], ["Mg", "8f", 0.2179, 0.1581, 0.6279], ["Pd", "4e", 0, 0.496, 0.25], ["As", "4e", 0, 0.2803, 0.25], ["As", "8f", 0.2375, 0.1156, 0.129], ["O", "8f", 0.0363, 0.2085, 0.4758], ["O", "8f", 0.1058, 0.3726, 0.2696], ["O", "8f", 0.1129, 0.3818, 0.8112], ["O", "8f", 0.1618, 0.1683, 0.8829], ["O", "8f", 0.1853, 0.004, 0.6256], ["O", "8f", 0.2157, 0.1882, 0.3195]], "relaxed_in": "r²SCAN", "before_relaxation": {"source": "a calculated one from the Materials Cloud three-dimensional crystals database, as copied in the data set Massive Atomic Diversity", "space_group": "C2/c", "cell": {"a": 12.202, "b": 12.959, "c": 6.779, "beta": 112.65}, "sites": [["K", "4e", 0, 0.0119, 0.25], ["Mg", "4e", 0, 0.7456, 0.25], ["Mg", "8f", 0.2176, 0.1577, 0.6273], ["Pd", "4e", 0, 0.4958, 0.25], ["As", "4e", 0, 0.2793, 0.25], ["As", "8f", 0.2367, 0.1163, 0.1286], ["O", "8f", 0.0362, 0.2061, 0.4793], ["O", "8f", 0.1067, 0.3754, 0.2716], ["O", "8f", 0.1107, 0.3823, 0.8092], ["O", "8f", 0.161, 0.1702, 0.8789], ["O", "8f", 0.1814, 0.0048, 0.6247], ["O", "8f", 0.213, 0.1907, 0.3202]]}}, "notes_on_the_results": {"notes": ["Through its 6 O, Mg1 shares edges with 2 Mg and 1 Pd, and corners with 6 As. Through its 6 O, Mg2 shares edges with 2 Mg, and corners with 1 Pd and 6 As. Through its 4 O, Pd shares edges with 1 Mg and 1 As, and corners with 2 Mg and 2 As. Through its 4 O, As1 shares an edge with 1 Pd, and corners with 6 Mg. Through its 4 O, As2 shares corners with 6 Mg and 1 Pd. That count leaves out K.", "The formation energy is relative to bcc K, hcp Mg, fcc Pd (ferromagnetic in r²SCAN, unlike the real metal; the moments lower that metal by about 10 meV per Pd atom), black As (not its usual form) and O₂ molecules.", "No moments survive from a start with parallel spins.", "The band gap is indirect, from the zone-boundary point k = (0, 1, 0) to a point near k = (0.21, 0.02, 0.16). The least direct gap lies at the zone-boundary point k = (0.5, 0.5, 0). Here k is in the reciprocal axes of the conventional cell."]}, "run_times": {"relaxation_and_ground_state": ["The learned potential PET-MAD, first guess at the structure, which DFT may not use (40 atoms): 15 s on 4 vCPUs (AMD EPYC).", "r²SCAN single point, 2 runs (40 atoms): 15 s (24 k-points, spin-polarised) and 22 s (90 k-points) on 16 vCPUs (AMD EPYC).", "r²SCAN relaxation (40 atoms, 24 k-points, 6 steps): 19 s on 16 vCPUs (AMD EPYC).", "r²SCAN single point with band energies, 3 runs (40 atoms, 24 k-points): from 13 s (bands at 15 k-points) to 29 s (bands at 57 k-points) on 16 vCPUs (AMD EPYC), summing to 68 s.", "Together these used 34 vCPU-minutes."]}}